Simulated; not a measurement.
{"formula": "CuZn2AlSe4", "space_group": "I-42m", "property": "Seebeck coefficient against doping and temperature", "of": {"carriers": "holes"}, "method": {"name": "Boltzmann equation at a constant relaxation time, on HSE06's bands with spin–orbit coupling, as our own script fitted them to its levels and r²SCAN's", "program": "The DFT code and BoltzTraP2 26.3.1"}, "notes": ["BoltzTraP2 interpolated the bands from 139 k-points that symmetry leaves distinct, and misses further points near the edges by about 2 meV.", "Each mass is that of one parabolic band with as many holes and the same conductivity or Seebeck coefficient.", "The values without an axis are for grains of all orientations side by side.", "While one sign of carrier conducts, the coefficient depends on how the relaxation time changes with energy, and not on its length. The second set of values has scattering in proportion to the density of states, which in doped crystals missed measurements by more, nearly always falling short, and sometimes had the wrong sign.", "Doping only moves the Fermi level in the static crystal's bands, which is crude at 10²¹ per cm³. Phonon drag and polarons are left out, and whether the crystal can be so doped or so heated isn't calculated.", "The remaining notes are on the crystal's structure and ground state.", "r²SCAN puts Cu's and Ag's filled d levels too high, so such a compound's gap is typically 0.6 to 1.1 eV too narrow, and can close."], "caution": "Some of these results are doubtful; see the notes after them.", "values": {"net_doping_per_cm3": [1e+18, 1e+19, 1e+20, 1e+21], "seebeck_coefficient_microvolt_per_K": {"300 K": [484, 296, 149, 62], "600 K": [632, 435, 253, 117], "900 K": [713, 515, 323, 159]}, "seebeck_coefficient_with_scattering_by_density_of_states_microvolt_per_K": {"300 K": [373, 187, 67, 19], "600 K": [510, 315, 145, 42], "900 K": [593, 396, 209, 70]}, "seebeck_coefficient_by_axis_microvolt_per_K": {"a": {"300 K": [501, 310, 152, 62], "600 K": [636, 439, 254, 117], "900 K": [714, 517, 324, 159]}, "c": {"300 K": [461, 275, 144, 61], "600 K": [624, 428, 250, 117], "900 K": [711, 513, 322, 159]}}, "conductivity_over_relaxation_time_1e18_per_ohm_m_s": {"300 K": [0.036, 0.35, 3.2, 26], "600 K": [0.03, 0.3, 2.9, 25], "900 K": [0.027, 0.27, 2.6, 23]}, "conductivity_over_relaxation_time_by_axis_1e18_per_ohm_m_s": {"a": {"300 K": [0.032, 0.32, 3.1, 25], "600 K": [0.029, 0.29, 2.8, 24], "900 K": [0.025, 0.25, 2.5, 22]}, "c": {"300 K": [0.046, 0.43, 3.4, 28], "600 K": [0.034, 0.33, 3.1, 27], "900 K": [0.029, 0.29, 2.8, 25]}}, "fermi_level_below_the_valence_band_top_eV": {"300 K": [-0.07, -0.01, 0.07, 0.24], "600 K": [-0.22, -0.1, 0.03, 0.22], "900 K": [-0.41, -0.23, -0.04, 0.18]}, "conductivity_mass_in_electron_masses": {"300 K": [0.77, 0.8, 0.89, 1.1], "600 K": [0.93, 0.93, 0.97, 1.1], "900 K": [1.1, 1.1, 1.1, 1.2]}, "seebeck_mass_in_electron_masses": {"300 K": [0.93, 0.99, 1.3, 2.1], "600 K": [1.5, 1.5, 1.6, 2.2], "900 K": [1.8, 1.8, 1.9, 2.2]}, "highest_power_factor_over_relaxation_time_1e10_W_per_m_K2_s": {"300 K": 10, "600 K": 35, "900 K": 59}, "doping_at_that_power_factor_per_cm3": {"300 K": 1e+21, "600 K": 1e+21, "900 K": 1e+21}, "seebeck_coefficient_at_that_power_factor_microvolt_per_K": {"300 K": 62, "600 K": 117, "900 K": 159}, "with_a_coefficient_of_at_least_100_microvolt_per_K": {"highest_power_factor_over_relaxation_time_1e10_W_per_m_K2_s": {"300 K": 8.5}, "doping_at_that_power_factor_per_cm3": {"300 K": 3e+20}, "seebeck_coefficient_at_that_power_factor_microvolt_per_K": {"300 K": 101}}, "gap_of_these_bands_eV": 2.18}, "structure": {"cell": {"a": 5.633, "c": 11.182}, "sites": [["Cu", "2a", 0, 0, 0], ["Zn", "4d", 0, 0.5, 0.25], ["Al", "2b", 0, 0, 0.5], ["Se", "8i", 0.2485, 0.2485, 0.3781]], "relaxed_in": "r²SCAN", "starting_structure": "a calculated one, made by putting other elements into a structure from the Materials Project or the Crystallography Open Database and relaxing it with the learned potential PET-OMat"}, "ground_state": {"method": "r²SCAN", "program": "dft", "energy_above_hull_meV_per_atom": 0, "magnetic_order": "none"}, "notes_on_the_results": {"notes": ["The bands are r²SCAN's, corrected by a fit to HSE06's own levels at 36 k-points. Near the edges the fit misses a point that is left out of it by about 4 meV, on average.", "The bands have a gap of 2.18 eV, against a gap of 1.44 eV in r²SCAN with spin–orbit coupling.", "Within 0.3 eV of their top, the valence bands have maxima at Γ (one valley) and at Γ (one valley, 0.07 eV lower).", "The highest power factor is sought among the dopings of 10¹⁷ to 10²¹ per cm³ that give the coefficient the carriers' own sign, and leave the Fermi level within 0.5 eV of the gap. At 300, 600 and 900 K it is still rising at one of those limits. At 300 K its coefficient is under 100 μV/K in size, so the carriers' own conduction of heat would leave a poor thermoelectric."], "on_the_method": {"known_error": "In our only tests with gaps over 1 eV in r²SCAN, on three oxides and TiCoSb, whose gaps reach 2.2 eV, it fell short of all 14 measured coefficients, typically by a third."}}, "run_times": {"this_property": ["r²SCAN+SOC single point with band energies, 4 runs (8 atoms, 75 k-points): from 14 s (bands at 28 k-points) to 27 s (bands at 71 k-points) on 16 vCPUs (AMD EPYC), summing to 74 s.", "r²SCAN+SOC single point with band energies, 3 runs (8 atoms, 75 k-points): from 28 s (bands at 6 k-points) to 35 s (bands at 13 k-points) on 4 vCPUs (AMD EPYC), summing to 93 s.", "Gaussian-process model of a hybrid's correction to the bands, 3 runs: 2 s each on 4 vCPUs, summing to 6 s.", "HSE06+SOC single point with band energies, 2 runs (8 atoms, 3×3×3 k-mesh, light settings): 2.4 min (bands at 12 k-points) and 3.7 min (bands at 18 k-points) on 16 vCPUs (AMD EPYC).", "BoltzTraP2, band interpolation and Boltzmann transport (8 atoms, 12 bands, 139 irreducible k-points): 13 s on 4 vCPUs (AMD EPYC).", "BoltzTraP2, band interpolation and search for valleys (8 atoms, 12 bands, 139 irreducible k-points): 9 s on 4 vCPUs (AMD EPYC).", "Together these used 2.1 vCPU-hours."]}}